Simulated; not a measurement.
{"formula": "Sr2MgMoO6", "space_group": "I4/m", "property": "infrared spectrum", "method": {"name": "r²SCAN, from the harmonic vibrations at Γ and the Born charges", "program": "dft", "known_error": "In our tests of r²SCAN on 200 measured infrared and Raman lines of 41 crystals, half of the frequencies were within 1.6% and nine in ten within 7%, soft ones worst, but no intensity was compared with a measurement."}, "notes": ["By symmetry, the optical modes are 3Ag + 3Bg + 3Eg, seen in Raman spectra alone; 4Au + 5Eu, seen in infrared spectra alone; and Bu, seen in neither.", "The lines are at their harmonic, transverse frequencies. Stability away from Γ wasn't calculated. Intensities are areas, averaged over directions and for a mole of the formula as it's written. A relative one has the largest as 100, and is null where symmetry forbids the line. Brackets give the direction of the field that is absorbed. Only the main shares of the kinetic energy are given. A line with no motion named may still stretch bonds.", "The remaining notes are on the crystal's structure and ground state.", "A measured crystal that otherwise matches it is reported with a distortion to a lower symmetry, which the calculated one lacks.", "The gap in r²SCAN is typically 20 to 30% too narrow, by our tests."], "values": {"infrared_active_lines": 9, "strongest_line_cm-1": 308, "its_intensity_km_per_mol": 3334, "total_intensity_km_per_mol": 10674, "highest_polar_longitudinal_frequency_cm-1": 768, "lines": [{"frequency_cm-1": 33, "symmetry": "Eg", "relative_intensity": null, "raman_active": true, "kinetic_energy": "O 95%"}, {"frequency_cm-1": 136, "symmetry": "Eu (⊥ c)", "relative_intensity": 30, "raman_active": false, "kinetic_energy": "Sr 53%, O 30%"}, {"frequency_cm-1": 137, "symmetry": "Eg", "relative_intensity": null, "raman_active": true, "kinetic_energy": "Sr 95%"}, {"frequency_cm-1": 143, "symmetry": "Bg", "relative_intensity": null, "raman_active": true, "kinetic_energy": "Sr 100%"}, {"frequency_cm-1": 160, "symmetry": "Ag", "relative_intensity": null, "raman_active": true, "kinetic_energy": "O 100%"}, {"frequency_cm-1": 162, "symmetry": "Au (∥ c)", "relative_intensity": 13, "raman_active": false, "kinetic_energy": "Sr 55%, O 25%, Mo 18%"}, {"frequency_cm-1": 242, "symmetry": "Eu (⊥ c)", "relative_intensity": 6, "raman_active": false, "kinetic_energy": "O 97%"}, {"frequency_cm-1": 263, "symmetry": "Bu", "relative_intensity": null, "raman_active": false, "kinetic_energy": "O 100%"}, {"frequency_cm-1": 308, "symmetry": "Eu (⊥ c)", "relative_intensity": 100, "raman_active": false, "kinetic_energy": "O 47%, Mo 27%, Mg 25%"}, {"frequency_cm-1": 310, "symmetry": "Au (∥ c)", "relative_intensity": 61, "raman_active": false, "kinetic_energy": "O 50%, Mg 25%, Mo 24%"}, {"frequency_cm-1": 380, "symmetry": "Au (∥ c)", "relative_intensity": 0, "raman_active": false, "kinetic_energy": "Mg 67%, Mo 28%"}, {"frequency_cm-1": 385, "symmetry": "Eu (⊥ c)", "relative_intensity": 4, "raman_active": false, "kinetic_energy": "Mg 66%, Mo 27%"}, {"frequency_cm-1": 450, "symmetry": "Bg", "relative_intensity": null, "raman_active": true, "kinetic_energy": "O 100%"}, {"frequency_cm-1": 450, "symmetry": "Eg", "relative_intensity": null, "raman_active": true, "kinetic_energy": "O 100%"}, {"frequency_cm-1": 561, "symmetry": "Ag", "relative_intensity": null, "raman_active": true, "kinetic_energy": "O 100%", "motion": "stretches Mo–O"}, {"frequency_cm-1": 567, "symmetry": "Bg", "relative_intensity": null, "raman_active": true, "kinetic_energy": "O 100%", "motion": "stretches Mo–O"}, {"frequency_cm-1": 626, "symmetry": "Eu (⊥ c)", "relative_intensity": 73, "raman_active": false, "kinetic_energy": "O 94%", "motion": "stretches Mo–O"}, {"frequency_cm-1": 628, "symmetry": "Au (∥ c)", "relative_intensity": 33, "raman_active": false, "kinetic_energy": "O 94%", "motion": "stretches Mo–O"}, {"frequency_cm-1": 823, "symmetry": "Ag", "relative_intensity": null, "raman_active": true, "kinetic_energy": "O 100%", "motion": "stretches Mo–O"}]}, "structure": {"cell": {"a": 5.559, "c": 7.96}, "sites": [["Sr", "4d", 0, 0.5, 0.25], ["Mg", "2a", 0, 0, 0], ["Mo", "2b", 0, 0, 0.5], ["O", "4e", 0, 0, 0.259], ["O", "8h", 0.2239, 0.2946, 0]], "relaxed_in": "r²SCAN", "starting_structure": "a calculated one from the Materials Project"}, "ground_state": {"method": "r²SCAN", "program": "dft", "energy_above_hull_meV_per_atom": 0, "magnetic_order": "none"}, "notes_on_the_results": {"notes": ["The Born charges, as means over directions and each element's atoms, are 2.54 for Sr, 2.91 for Mg, 6.92 for Mo and −2.48 for O."]}, "run_times": {"this_property": ["r²SCAN DFPT Γ-point phonons, permittivity and Born charges with their ground state (10 atoms, 5×5×5 k-mesh, 5×5×5 k-mesh for the density and further k-points of its own for the field's response): 13 s on 16 vCPUs (AMD EPYC)."]}}